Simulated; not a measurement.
{"formula": "La2Ag2In", "space_group": "P4/mbm", "property": "orbital make-up of the electronic states", "method": {"name": "r²SCAN, with Löwdin's projections of the states", "program": "our DFT code", "known_error": "In our tests on 61 crystals, our DFT code and VASP agreed within 0.05 eV on a centre and 1 point on a share nine times in ten, but another choice of orbitals often changes a share by 10 to 60% of itself, and typically moves a centre by 0.1 eV, or by 0.3 for an early metal's d and 0.7 for a metal's p."}, "notes": ["Our DFT code projects the states on free atoms' orbitals, made orthogonal by Löwdin's method, and our own script averages over energy, so counts and shares are approximate.", "A shell's centre is the mean energy of the middle 80% of its filled states, over all its element's atoms, and its marks are the means around their 10% and 90% points. Its count includes its share of the bonds, so a formally empty shell has one too.", "Energies are from the Fermi level, and states are counted down to −12 eV, or −17 for La 5d, In 5s and In 5p. A shell may have gaps between its marks, so its centre is a mean and needn't be a level. Weight in a distant band can pull a mark far out, and the centre too.", "Densities of states are of both spins, and are converged to about 5%, except beside narrow peaks and in dips. Those at the Fermi level are averaged over about 0.1 eV, so beside a steep edge they take in its tail.", "The rest of the states lies in shells that aren't named, such as most elements' outer s, or in no orbital, as between the atoms. Most metals' empty p shells aren't projected on, so their neighbours' counts and shares take in part of that weight.", "The d shell of La is wide enough to take in part of the neighbours' states, so its weight in the filled states and at the Fermi level can be too high.", "The f shell of La is empty in the free atom, so its count is mixed in from other states, and its weight in the filled states and at the Fermi level depends much on the projection.", "These states are calculated without spin–orbit coupling, which would split In 5p."], "structure": {"cell": {"a": 8.141, "c": 4.115}, "sites": [["La", "4g", 0.1782, 0.6782, 0], ["Ag", "4h", 0.3774, 0.8774, 0.5], ["In", "2b", 0, 0, 0.5]], "relaxed_in": "r²SCAN", "starting_structure": "a calculated one from the Open Quantum Materials Database"}, "values": {"filled_shells": {"La 5d": {"electrons_per_atom": 2.2, "centre_eV": -1.94, "lower_mark_eV": -5.6, "upper_mark_eV": -0.2}, "La 4f": {"electrons_per_atom": 0.2, "centre_eV": -1.57, "lower_mark_eV": -5.4, "upper_mark_eV": -0.1}, "Ag 4d": {"electrons_per_atom": 9.7, "centre_eV": -5.38, "lower_mark_eV": -6.0, "upper_mark_eV": -4.8}, "In 5s": {"electrons_per_atom": 1.3, "centre_eV": -5.29, "lower_mark_eV": -6.4, "upper_mark_eV": -2.6}, "In 5p": {"electrons_per_atom": 2.3, "centre_eV": -1.51, "lower_mark_eV": -4.1, "upper_mark_eV": -0.3}}, "states_at_the_fermi_level_per_eV_per_atom": 0.74, "mean_states_per_eV_per_atom_in_ranges_from_the_fermi_level": {"−1.5 to 0 eV": 0.63, "−0.3 to 0 eV": 0.8, "0 to 0.3 eV": 0.66, "0 to 1.5 eV": 0.83}, "shares_at_the_fermi_level_percent": {"La 5d": 59, "In 5p": 16, "La 4f": 6, "Ag 4d": 3, "In 5s": 1, "the rest": 15}, "states_at_the_fermi_level_per_eV_per_atom_of_its_element": {"La 5d": 1.09, "La 4f": 0.12, "Ag 4d": 0.048, "In 5s": 0.02, "In 5p": 0.61}}, "ground_state": {"method": "r²SCAN", "program": "our DFT code", "energy_above_hull_meV_per_atom": 16, "magnetic_order": "none"}, "notes_on_the_results": {"notes": ["Within 1.5 eV of the Fermi level the density of states, per eV and atom and averaged over about 0.1 eV, is highest (1.27) at the upper end of that range. Within 1.5 eV of the Fermi level it is lowest (0.31) at the lower end of that range.", "The remaining notes are on the crystal's structure and ground state.", "The crystal lies 16 meV per atom above another structure of this formula, one built by analogy with a form of Sm₂Ni₂In, in space group Cmmm."]}, "run_times": {"this_property": ["Our DFT code, r²SCAN single point with density of states (10 atoms, 225 k-points, 1,024-point k-mesh for the density of states): 19 s on 16 vCPUs (AMD EPYC)."]}}